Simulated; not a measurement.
{"formula": "C10H16ClN", "space_group": "P2_1", "property": "relaxed structure and formation energy", "method": {"name": "r²SCAN+rVV10", "program": "dft", "known_error": "On molecular and organic crystals with hydrogen in our tests, none with a Hubbard U, it put 14 formation energies 0.1 eV per atom below their measured enthalpies, and made volumes 5% too small, on average. Its competing phases and elements may have used any of our builds. Put on one zero, their energies agreed within 0.13 meV per atom in nine of ten, but about one magnetic run in fifty ended in another state."}, "notes": ["The hull is built from a list of measured and predicted phases of these elements, in the same method. Most of those were relaxed by a learned potential and then loosely by DFT, which in a few left the potential's cell as it was.", "The formation energy leaves out zero-point energy, which matters with so much hydrogen, and in our tests those of compounds rich in N–H bonds lay 0.06 to 0.19 eV per atom below their measured enthalpies.", "The cohesive energy is relative to free atoms, and not to free molecules.", "An organic compound can lie far above the hull and still keep, since its bonds change only over high barriers.", "The groups are judged by their atoms' distances, and leave out bonds to metals.", "A label such as C1 counts that element's sites, in the structure's order.", "The formation energy is relative to graphite, H₂ molecules, N₂ molecules and Cl₂ molecules.", "Our list of phases has no other structure of this formula, so none was compared.", "In a crystal of molecules, the gap in r²SCAN+rVV10 was typically 35 to 45% narrower than by G₀W₀ in our tests."], "structure": {"cell": {"a": 6.986, "b": 7.232, "c": 10.694, "beta": 97.31}, "sites": [["C", "2a", 0.1029, 0, 0.0222], ["C", "2a", 0.1289, 0.9216, 0.253], ["C", "2a", 0.1577, 0.9758, 0.9028], ["C", "2a", 0.1903, 0.8974, 0.1244], ["C", "2a", 0.2494, 0.2524, 0.2924], ["C", "2a", 0.2601, 0.0536, 0.3374], ["C", "2a", 0.3003, 0.8483, 0.8834], ["C", "2a", 0.3098, 0.1487, 0.5675], ["C", "2a", 0.335, 0.7713, 0.1045], ["C", "2a", 0.3895, 0.7464, 0.985], ["H", "2a", -0.0191, 0.9743, 0.2448], ["H", "2a", -0.0102, 0.0979, 0.0362], ["H", "2a", 0.052, 0.0775, 0.4594], ["H", "2a", 0.0861, 0.056, 0.8247], ["H", "2a", 0.1043, 0.3074, 0.2949], ["H", "2a", 0.1315, 0.7873, 0.3008], ["H", "2a", 0.2049, 0.9009, 0.4933], ["H", "2a", 0.2663, 0.1042, 0.657], ["H", "2a", 0.2817, 0.2595, 0.1954], ["H", "2a", 0.2797, 0.2955, 0.5539], ["H", "2a", 0.3386, 0.8246, 0.7896], ["H", "2a", 0.3527, 0.3394, 0.3505], ["H", "2a", 0.4095, 0.0048, 0.347], ["H", "2a", 0.4028, 0.6888, 0.1829], ["H", "2a", 0.4629, 0.1221, 0.5657], ["H", "2a", 0.4996, 0.6454, 0.9711], ["N", "2a", 0.1975, 0.0401, 0.4662], ["Cl", "2a", 0.2355, 0.6414, 0.5579]], "relaxed_in": "r²SCAN+rVV10", "before_relaxation": {"source": "a measured one from the Crystallography Open Database", "space_group": "P2_1", "cell": {"a": 7.102, "b": 7.295, "c": 10.812, "beta": 97.29}, "sites": [["C", "2a", 0.106, 0, 0.0218], ["C", "2a", 0.13, 0.9253, 0.2519], ["C", "2a", 0.1598, 0.9733, 0.9044], ["C", "2a", 0.1911, 0.8997, 0.1237], ["C", "2a", 0.249, 0.2538, 0.2917], ["C", "2a", 0.2591, 0.056, 0.3356], ["C", "2a", 0.2995, 0.8458, 0.8862], ["C", "2a", 0.3104, 0.1483, 0.5643], ["C", "2a", 0.3322, 0.7746, 0.1053], ["C", "2a", 0.3866, 0.7478, 0.9873], ["H", "2a", 0.004, 0.9876, 0.243], ["H", "2a", 0.02, 0.0866, 0.035], ["H", "2a", 0.075, 0.0786, 0.459], ["H", "2a", 0.1, 0.0416, 0.836], ["H", "2a", 0.12, 0.3066, 0.282], ["H", "2a", 0.137, 0.8076, 0.299], ["H", "2a", 0.209, 0.9216, 0.491], ["H", "2a", 0.267, 0.1086, 0.644], ["H", "2a", 0.276, 0.2566, 0.209], ["H", "2a", 0.282, 0.2696, 0.554], ["H", "2a", 0.319, 0.8186, 0.807], ["H", "2a", 0.35, 0.3286, 0.341], ["H", "2a", 0.378, 0.0126, 0.346], ["H", "2a", 0.389, 0.6986, 0.173], ["H", "2a", 0.442, 0.1156, 0.564], ["H", "2a", 0.479, 0.6396, 0.975], ["N", "2a", 0.1969, 0.0427, 0.4637], ["Cl", "2a", 0.2318, 0.6446, 0.5557]]}}, "values": {"formation_energy_eV_per_atom": -0.182, "energy_above_hull_meV_per_atom": 108, "cohesive_energy_eV_per_atom": 4.49, "band_gap_eV": 4.66, "gap_is_direct": true, "least_direct_gap_eV": 4.66, "density_g_per_cm3": 1.15, "volume_Å3_per_atom": 9.57, "magnetic_order": "none", "covalent_groups_of_non_metals_per_formula_unit": {"C10H16N": 1}, "dimensions_of_bonding": 0, "is_polar": true, "nearest_neighbours_Å": {"H–N": 1.05, "C–H": 1.08, "C–C": 1.39, "H–Cl": 2.0}, "neighbours": {"C1, C3, C7, C9 and C10": "1 H at 1.08 to 1.09 Å and 2 C at 1.39 to 1.40 Å (C–C–C 119 to 121°)", "C2": "2 H at 1.10 Å (108° apart) and 2 C at 1.50 and 1.53 Å (C–C–C 113°)", "C4": "3 C (2 at 1.40 and 1 at 1.50 Å)", "C5": "3 H at 1.09 Å and 1 C at 1.51 Å", "C6": "1 H at 1.09 Å, 1 N at 1.50 Å and 2 C at 1.51 and 1.53 Å", "C8": "3 H at 1.09 Å and 1 N at 1.48 Å", "H1, H2, H4, H5, H6, H8, H9, H10, H11, H12, H13, H14, H15 and H16": "1 C at 1.08 to 1.10 Å", "H3 and H7": "1 N at 1.05 Å, facing 1 Cl at 2.00 to 2.05 Å (N–H···Cl 175 to 178°)", "N": "2 H at 1.05 Å (106° apart) and 2 C at 1.48 and 1.50 Å (C–N–C 117°)", "Cl": "2 H at 2.00 and 2.05 Å (97° apart)"}, "lowest_mixture_of_other_formulas": [{"formula": "CH4", "space_group": "I-43m", "share_of_atoms": 0.536, "formation_energy_eV_per_atom": -0.258, "structure_is_from": "the Materials Project"}, {"formula": "C", "share_of_atoms": 0.25}, {"formula": "NH4Cl", "space_group": "P-43m", "share_of_atoms": 0.214, "formation_energy_eV_per_atom": -0.706, "structure_is_from": "the Materials Project"}], "energy_above_that_mixture_meV_per_atom": 108}, "measured": ["Measured at 90 K: a = 7.102 Å, b = 7.295 Å, c = 10.812 Å and β = 97.29° (Hakey et al., Acta Crystallographica E, 2008; COD 2218183). The relaxed volume is 3.5% smaller. In the measured cell, the relaxed fractional coordinates put every atom but H within 0.05 Å of its measured place, and every H within 0.26 Å. A measured place of H is often rough, above all where it was found with X-rays, which hardly see H and put it too near the atom that it is bonded to."], "notes_on_the_results": {"notes": ["DFT reaches this structure both by itself and after a learned potential has taken the relaxation's first steps. No distortion of lower symmetry was looked for, except any that an order of spins or orbitals brings, so the crystal may be unstable against one.", "The strongest bonds, judged by their lengths, form separate C₁₀H₁₆N groups and single Cl atoms, and the shortest contact between those is H–Cl at 2.00 Å. Between atoms other than H it is N–Cl at 3.05 Å.", "No moments survive from a start with parallel spins.", "The band gap is direct, at the zone-boundary point k = (0, 0, 0.5). Here k is in the reciprocal axes of the conventional cell."]}, "run_times": {"relaxation_and_ground_state": ["The learned potential PET-MAD, first guess at the structure, which DFT may not use (56 atoms): 30 s on 4 vCPUs (Intel Xeon).", "r²SCAN+rVV10 single point, 2 runs (56 atoms, 24 k-points, spin-polarised): 16 to 18 s each on 16 vCPUs (AMD EPYC).", "r²SCAN+rVV10 relaxation, 3 runs (56 atoms): from 22 s (12 k-points, 10 steps) to 47 s (24 k-points, 13 steps) on 16 vCPUs (AMD EPYC), summing to 92 s.", "r²SCAN+rVV10 single point with band energies, 2 runs (56 atoms, 24 k-points): 10 s (bands at 17 k-points) and 24 s (bands at 56 k-points) on 16 vCPUs (AMD EPYC).", "Together these used 45 vCPU-minutes."]}}